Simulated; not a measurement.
{"material": "VNi₃ on InAlP₂(001)", "family": "metallic compounds on III–V and II–VI semiconductors", "design": {"semiconductor": "InAlP2", "face": "(001)", "contact": "VNi3"}, "name": "VNi₃ on InAlP₂(001)", "semiconductor": "InAlP2", "semiconductor_face": "(001)", "contact": "VNi3", "contact_structure": "relaxed from COD 1537762", "contact_space_group": "I4/mmm", "spin": "none, so any magnetic order is left out", "terminating_element": null, "segregated_element": null, "method": "Periodic cells of alternating semiconductor and contact, each with two interfaces and its own orientation of the contact, which takes the strain. The learned potential PET-MAD chose each cell's endings and arrangement. Our DFT code then relaxed all but the semiconductor's middle in r²SCAN (PAW, 480 eV). A barrier joins r²SCAN's Fermi level to the bulk's HSE06 band edges through the electrostatic potential in that middle, with spin–orbit coupling in the valence edge. It and the interface energy are means of the cell's two interfaces. The interface energy is against the bulk semiconductor and the strained contact, whose strain energy is the learned potential's, at the chemical potentials given, which are in the middle of any range that is left free, and against the pure element for any added atoms. That with no reservoir has each cell at the potentials that favour it least, of those that the two crystals allow with the difference between the two mixed elements held as given. A relaxation has settled once its forces are under 0.12 eV/Å and the next step promises under 0.03 eV, or once they are under 0.35 eV/Å and two steps have gained under 0.03 eV.", "check_against_measurements": {"summary": "This method failed its comparison with measurements on such contacts. Against 47 published barriers of cleanly laid contacts on III–V crystals, nearly all pure metals and two on an antimony-covered face, it was 0.30 eV off (root mean square), and 0.19 eV too low on average. The difference between two contacts on one crystal was 0.22 eV off, which is worse than the 0.17 eV of predicting none, though the difference between two semiconductors under one metal did beat that. These compounds, the ordered alloys and interface energies are unchecked. So these values are this method's, and aren't known to be a real contact's.", "properties": {}}, "notes": ["every interface is clean and at 0 K; the search lets the outer 3 to 4 Å of each crystal mix, which for a reactive metal can take up most or all of the contact, as that may be only 11 Å thick", "the search is short and can miss the lowest arrangement, and the barriers have no image lowering or band bending", "the k-mesh is shifted to leave out the zone's centre, so states at a band's very edge aren't sampled; a negative barrier means that the Fermi level lies in the band, and its size is rough", "VASP supplied the band edges' small steps from the k-mesh to the true extrema, and the spin–orbit shift", "the two mixed elements' chemical potentials differ as the energies of formation of InP and AlP do, or as nearly as the contact allows", "InAlP₂ is an ordered crystal, which stands for the alloy with equal parts"], "caution": "Some of these results are doubtful; see the notes after them.", "electron_barrier_eV": 1.09, "hole_barrier_eV": 1.14, "hse06_band_gap_eV": 2.23, "interface_energy_J_per_m2": 0.52, "interface_energy_with_no_reservoir_J_per_m2": 0.87, "values_are": "means over the cells", "cells_without_a_result": 0, "barrier_standard_error_eV": 0.13, "barrier_standard_error_is": "from these cells' scatter", "chemical_potentials_against_the_elements_eV": {"In": -0.36, "Al": -1.1, "P": -0.36, "V": -0.45, "Ni": -0.15}, "cells": [{"contact_face": "(101)", "contact_strains_percent": [1.1, -1.5], "area_angstrom2": 96.6, "formula": "Al24In25Ni98P55V28", "electron_barrier_eV": 0.96, "hole_barrier_eV": 1.27, "interface_energy_J_per_m2": 0.52, "rough_electron_barriers_at_the_semiconductors_upper_and_lower_faces_from_the_field_in_its_middle_eV": [0.91, 1.01], "k_mesh": [4, 2, 1], "largest_force_eV_per_angstrom": 0.066, "relaxation_settled": true, "thickest_mixed_layer_angstrom": 1.1, "contact_atoms": 126, "contact_atoms_over_3.6_angstrom_from_the_semiconductors": 72, "structure_from_the_learned_potential": {"lattice_angstrom": [[-8.024, 0.0, 0.0], [-4.012, -12.035, 0.0], [-0.747, 3.837, 38.133]], "species": ["Ni", "Ni", "Ni", "Ni", "Ni", "Ni", "Ni", "V", "V", "V", "V", "V", "V", "V", "Ni", "Ni", "Ni", "Ni", "Ni", "Ni", "Ni", "Ni", "Ni", "Ni", "Ni", "Ni", "Ni", "Ni", "Ni", "Ni", "Ni", "Ni", "P", "Ni", "P", "Ni", "P", "P", "P", "P", "Ni", "In", "In", "In", "In", "In", "In", "In", "P", "P", "P", "P", "P", "P", "Al", "Al", "Al", "Al", "Al", "Al", "P", "P", "P", "P", "P", "P", "In", "In", "In", "In", "In", "In", "P", "P", "P", "P", "P", "P", "Al", "Al", "Al", "Al", "Al", "Al", "P", "P", "P", "P", "P", "P", "In", "In", "In", "In", "In", "In", "P", "P", "P", "P", "P", "P", "Al", "Al", "Al", "Al", "Al", "Al", "P", "P", "P", "P", "P", "P", "In", "In", "In", "In", "In", "In", "P", "P", "P", "P", "P", "P", "Al", "Al", "Al", "Al", "Al", "Al", "Ni", "P", "P", "P", "P", "P", "P", "Ni", "Ni", "Ni", "Ni", "Ni", "Ni", "P", "Ni", "Ni", "Ni", "Ni", "Ni", "Ni", "Ni", "V", "V", "V", "V", "V", "V", "V", "Ni", "Ni", "Ni", "Ni", "Ni", "Ni", "Ni", "Ni", "Ni", "Ni", "Ni", "Ni", "Ni", "Ni", "Ni", "Ni", "Ni", "Ni", "Ni", "Ni", "Ni", "V", "V", "V", "V", "V", "V", "V", "Ni", "Ni", "Ni", "Ni", "Ni", "Ni", "Ni", "Ni", "Ni", "Ni", "Ni", "Ni", "Ni", "Ni", "Ni", "Ni", "Ni", "Ni", "Ni", "Ni", "Ni", "V", "V", "V", "V", "V", "V", "V", "Ni", "Ni", "Ni", "Ni", "Ni", "Ni", "Ni", "Ni", "Ni", "Ni", "Ni", "Ni", "Ni", "Ni"], "cartesian_positions_angstrom": [[-7.536, -0.19, -15.711], [-7.537, -3.645, -15.688], [-7.503, -10.515, -15.687], [-3.518, -8.801, -15.678], [-3.502, -5.359, -15.661], [-7.54, -7.057, -15.652], [-3.53, -1.927, -15.644], [-5.134, -7.065, -14.893], [-5.117, -0.201, -14.907], [-1.141, -1.92, -14.892], [-9.166, -8.782, -14.888], [-5.131, -3.654, -14.849], [-5.125, -10.571, -14.827], [-9.148, -5.315, -14.783], [-6.737, -1.902, -14.273], [-10.716, -10.551, -14.187], [-6.716, -5.311, -14.133], [-2.714, -3.634, -14.116], [-6.725, -8.769, -14.118], [-2.716, -7.094, -14.102], [-2.716, -0.226, -14.104], [-8.304, -10.507, -13.348], [-4.412, -8.792, -13.324], [-4.372, -5.414, -13.289], [-8.482, -7.107, -13.193], [-4.674, -1.9, -13.063], [-0.337, -0.521, -13.014], [-8.311, -3.274, -13.001], [-2.316, -1.932, -12.386], [-6.145, -6.991, -12.319], [-6.018, -10.58, -12.334], [-9.94, -9.054, -12.347], [-3.757, -10.58, -12.283], [-1.973, -5.149, -12.26], [-7.78, -5.27, -12.249], [-9.932, -11.878, -12.133], [-3.66, -3.687, -12.12], [-6.778, -1.854, -12.115], [-7.53, -8.783, -12.067], [-3.604, -0.153, -12.038], [-5.932, -3.939, -11.939], [-3.538, -7.237, -11.538], [-5.923, -5.843, -9.975], [-1.956, -2.132, -9.956], [-10.036, -9.93, -9.972], [-6.082, -10.096, -9.874], [-1.888, -5.694, -9.753], [-5.979, -2.635, -9.686], [-4.021, -10.0, -8.344], [-3.95, -2.017, -8.3], [-7.897, -6.005, -8.288], [-8.084, -10.03, -8.304], [-8.034, -2.035, -8.296], [-3.98, -5.953, -8.258], [-4.02, -12.013, -7.03], [-4.011, -7.999, -7.014], [-4.038, -0.0, -7.009], [-8.018, -8.022, -7.001], [-8.006, -4.017, -6.954], [-3.98, -3.985, -6.941], [-10.028, -8.022, -5.71], [-1.98, -4.017, -5.67], [-6.011, -8.026, -5.706], [-6.0, -4.002, -5.678], [-10.05, -12.038, -5.712], [-6.028, -12.037, -5.722], [-10.03, -10.03, -4.14], [-2.006, -6.018, -4.14], [-6.018, -10.03, -4.14], [-6.018, -6.018, -4.14], [-6.018, -2.006, -4.14], [-2.006, -2.006, -4.14], [-8.024, -10.03, -2.588], [-8.024, -6.018, -2.588], [-4.012, -10.03, -2.588], [-4.012, -6.018, -2.588], [-4.012, -2.006, -2.588], [-8.024, -2.006, -2.588], [-8.024, -8.024, -1.294], [-8.024, -4.012, -1.294], [-4.012, -8.024, -1.294], [-4.012, -4.012, -1.294], [-8.024, -12.035, -1.294], [0.0, 0.0, -1.294], [-10.03, -8.024, 0.0], [-2.006, -4.012, 0.0], [-6.018, -8.024, 0.0], [-6.018, -4.012, 0.0], [-10.03, -12.035, 0.0], [-6.018, -12.035, 0.0], [-10.03, -10.03, 1.552], [-2.006, -6.018, 1.552], [-6.018, -10.03, 1.552], [-6.018, -6.018, 1.552], [-6.018, -2.006, 1.552], [-2.006, -2.006, 1.552], [-8.024, -10.03, 3.104], [-8.024, -6.018, 3.104], [-4.012, -10.03, 3.104], [-4.012, -6.018, 3.104], [-4.012, -2.006, 3.104], [-8.024, -2.006, 3.104], [-8.024, -8.024, 4.398], [-8.024, -4.012, 4.398], [-4.012, -8.024, 4.398], [-4.012, -4.012, 4.398], [-8.024, -12.035, 4.398], [0.0, 0.0, 4.398], [-10.017, -8.016, 5.672], [-2.003, -4.012, 5.699], [-6.044, -8.056, 5.729], [-5.995, -4.031, 5.7], [-10.014, -12.048, 5.68], [-6.048, -12.008, 5.726], [-10.114, -10.024, 7.184], [-5.865, -2.012, 7.228], [-9.931, -6.029, 7.231], [-1.969, -1.997, 7.238], [-5.963, -6.036, 7.258], [-6.212, -10.035, 7.354], [-7.917, -1.98, 8.68], [-4.093, -10.02, 8.726], [-3.909, -6.104, 8.778], [-7.957, -6.043, 8.828], [-3.909, -1.982, 8.897], [-8.331, -10.065, 9.025], [-11.832, -12.012, 9.972], [-7.884, -3.953, 10.028], [-3.859, -4.085, 10.062], [-4.119, -8.097, 10.125], [-8.244, -8.016, 10.329], [-4.178, -0.032, 10.445], [-9.573, -10.132, 11.262], [-6.096, -8.303, 11.465], [-1.603, -3.274, 11.638], [-5.851, -1.472, 11.647], [-5.579, -11.868, 11.633], [-5.571, -4.827, 11.65], [-9.492, -6.455, 11.741], [-7.193, -10.18, 12.097], [-3.116, -1.526, 12.14], [-7.229, -6.506, 12.157], [-7.206, -3.264, 12.2], [-3.173, -4.872, 12.197], [-11.293, -11.882, 12.229], [-3.127, -8.602, 12.246], [-4.878, -6.66, 12.895], [-8.86, -8.373, 12.898], [-4.853, -10.075, 12.915], [-8.852, -11.893, 12.926], [-4.856, -3.148, 13.006], [-0.85, -1.567, 13.026], [-8.847, -4.869, 13.09], [-10.445, -10.196, 13.786], [-2.537, -6.728, 13.833], [-6.538, -8.395, 13.846], [-6.514, -11.846, 13.87], [-6.483, -4.933, 13.931], [-2.505, -3.211, 13.942], [-6.525, -1.509, 13.957], [-8.1, -10.122, 14.534], [-4.089, -4.962, 14.586], [-4.115, -8.414, 14.563], [-8.115, -6.681, 14.59], [-4.097, -11.82, 14.604], [-4.084, -1.501, 14.623], [-8.09, -3.218, 14.669], [-5.708, -6.696, 15.346], [-5.721, -10.109, 15.352], [-9.722, -8.411, 15.353], [-9.712, -11.824, 15.39], [-1.714, -4.969, 15.401], [-5.699, -3.234, 15.417], [-1.694, -1.496, 15.416], [-11.352, -10.111, 16.162], [-7.341, -11.815, 16.19], [-7.345, -1.498, 16.232], [-3.334, -3.239, 16.206], [-7.343, -4.973, 16.198], [-3.341, -6.695, 16.176], [-7.347, -8.405, 16.169], [-8.956, -10.104, 16.96], [-4.945, -11.813, 16.983], [-4.941, -1.505, 16.987], [-8.963, -3.246, 16.988], [-4.946, -4.975, 16.97], [-8.962, -6.693, 16.958], [-4.943, -8.406, 16.951], [-10.572, -8.4, 17.738], [-6.562, -10.108, 17.75], [-10.572, -11.821, 17.755], [-2.553, -1.512, 17.759], [-6.566, -3.241, 17.763], [-2.556, -4.97, 17.754], [-6.56, -6.69, 17.74], [-4.178, -10.107, 18.533], [-8.191, -11.823, 18.545], [-8.198, -1.516, 18.559], [-4.183, -3.241, 18.544], [-8.193, -4.962, 18.545], [-4.184, -6.683, 18.539], [-8.19, -8.398, 18.536], [-9.809, -10.112, 19.318], [-5.808, -11.83, 19.332], [-5.803, -1.516, 19.327], [-1.797, -3.24, 19.333], [-5.804, -4.96, 19.326], [-9.811, -6.68, 19.32], [-5.806, -8.398, 19.326], [-7.422, -10.119, 20.126], [-11.439, -11.838, 20.106], [-3.413, -1.52, 20.111], [-7.426, -3.24, 20.128], [-3.41, -4.956, 20.117], [-7.419, -6.672, 20.106], [-3.411, -8.394, 20.102], [-9.032, -8.4, 20.896], [-5.031, -10.118, 20.891], [-9.037, -11.84, 20.908], [-1.028, -1.523, 20.912], [-5.028, -3.239, 20.897], [-9.039, -4.949, 20.902], [-5.039, -6.674, 20.898], [-10.649, -10.122, 21.64], [-6.649, -11.843, 21.697], [-6.646, -1.509, 21.684], [-2.64, -3.22, 21.707], [-6.646, -4.962, 21.701], [-2.625, -6.679, 21.662], [-6.654, -8.399, 21.691]]}, "structure_relaxed_in_r2scan": {"lattice_angstrom": [[-8.024, 0.0, 0.0], [-4.012, -12.035, 0.0], [-0.752, 3.832, 38.146]], "species": ["Ni", "Ni", "Ni", "Ni", "Ni", "Ni", "Ni", "V", "V", "V", "V", "V", "V", "V", "Ni", "Ni", "Ni", "Ni", "Ni", "Ni", "Ni", "Ni", "Ni", "Ni", "Ni", "Ni", "Ni", "Ni", "Ni", "Ni", "Ni", "Ni", "P", "Ni", "P", "Ni", "P", "P", "P", "P", "Ni", "In", "In", "In", "In", "In", "In", "In", "P", "P", "P", "P", "P", "P", "Al", "Al", "Al", "Al", "Al", "Al", "P", "P", "P", "P", "P", "P", "In", "In", "In", "In", "In", "In", "P", "P", "P", "P", "P", "P", "Al", "Al", "Al", "Al", "Al", "Al", "P", "P", "P", "P", "P", "P", "In", "In", "In", "In", "In", "In", "P", "P", "P", "P", "P", "P", "Al", "Al", "Al", "Al", "Al", "Al", "P", "P", "P", "P", "P", "P", "In", "In", "In", "In", "In", "In", "P", "P", "P", "P", "P", "P", "Al", "Al", "Al", "Al", "Al", "Al", "Ni", "P", "P", "P", "P", "P", "P", "Ni", "Ni", "Ni", "Ni", "Ni", "Ni", "P", "Ni", "Ni", "Ni", "Ni", "Ni", "Ni", "Ni", "V", "V", "V", "V", "V", "V", "V", "Ni", "Ni", "Ni", "Ni", "Ni", "Ni", "Ni", "Ni", "Ni", "Ni", "Ni", "Ni", "Ni", "Ni", "Ni", "Ni", "Ni", "Ni", "Ni", "Ni", "Ni", "V", "V", "V", "V", "V", "V", "V", "Ni", "Ni", "Ni", "Ni", "Ni", "Ni", "Ni", "Ni", "Ni", "Ni", "Ni", "Ni", "Ni", "Ni", "Ni", "Ni", "Ni", "Ni", "Ni", "Ni", "Ni", "V", "V", "V", "V", "V", "V", "V", "Ni", "Ni", "Ni", "Ni", "Ni", "Ni", "Ni", "Ni", "Ni", "Ni", "Ni", "Ni", "Ni", "Ni"], "cartesian_positions_angstrom": [[-7.522, -0.184, -15.71], [-7.519, -3.642, -15.687], [-7.484, -10.511, -15.688], [-3.505, -8.801, -15.681], [-3.489, -5.353, -15.667], [-7.531, -7.049, -15.653], [-3.514, -1.924, -15.65], [-5.13, -7.064, -14.897], [-5.123, -0.195, -14.92], [-1.126, -1.916, -14.887], [-9.16, -8.775, -14.885], [-5.131, -3.647, -14.858], [-5.122, -10.562, -14.826], [-9.144, -5.308, -14.786], [-6.712, -1.895, -14.284], [-10.682, -10.546, -14.199], [-6.687, -5.315, -14.155], [-2.686, -3.629, -14.128], [-6.711, -8.761, -14.131], [-2.697, -7.093, -14.129], [-2.694, -0.223, -14.114], [-8.304, -10.514, -13.369], [-4.426, -8.771, -13.326], [-4.362, -5.432, -13.306], [-8.493, -7.117, -13.195], [-4.647, -1.873, -13.119], [-0.322, -0.556, -12.988], [-8.298, -3.221, -12.975], [-2.315, -1.94, -12.376], [-6.164, -6.96, -12.311], [-6.013, -10.565, -12.338], [-9.922, -9.091, -12.328], [-3.753, -10.578, -12.318], [-1.962, -5.11, -12.22], [-7.779, -5.251, -12.295], [-9.916, -11.846, -12.08], [-3.673, -3.683, -12.158], [-6.715, -1.843, -12.126], [-7.512, -8.783, -12.069], [-3.57, -0.144, -12.032], [-5.911, -3.957, -11.924], [-3.494, -7.227, -11.576], [-5.926, -5.815, -9.972], [-1.954, -2.122, -9.963], [-10.063, -9.981, -9.967], [-6.128, -10.058, -9.885], [-1.906, -5.738, -9.731], [-5.995, -2.609, -9.697], [-4.056, -10.019, -8.357], [-3.957, -2.025, -8.315], [-7.902, -6.022, -8.285], [-8.105, -10.038, -8.302], [-8.04, -2.045, -8.293], [-3.998, -5.968, -8.239], [-4.041, -12.023, -7.029], [-4.027, -8.017, -7.015], [-4.047, -0.014, -7.014], [-8.037, -8.031, -6.999], [-8.022, -4.031, -6.962], [-3.992, -3.987, -6.947], [-10.044, -8.025, -5.702], [-1.99, -4.016, -5.665], [-6.026, -8.03, -5.699], [-6.012, -4.002, -5.676], [-10.06, -12.038, -5.711], [-6.042, -12.04, -5.712], [-10.03, -10.03, -4.14], [-2.006, -6.018, -4.14], [-6.018, -10.03, -4.14], [-6.018, -6.018, -4.14], [-6.018, -2.006, -4.14], [-2.006, -2.006, -4.14], [-8.024, -10.03, -2.588], [-8.024, -6.018, -2.588], [-4.012, -10.03, -2.588], [-4.012, -6.018, -2.588], [-4.012, -2.006, -2.588], [-8.024, -2.006, -2.588], [-8.024, -8.024, -1.294], [-8.024, -4.012, -1.294], [-4.012, -8.024, -1.294], [-4.012, -4.012, -1.294], [-8.024, -12.035, -1.294], [0.0, 0.0, -1.294], [-10.03, -8.024, 0.0], [-2.006, -4.012, 0.0], [-6.018, -8.024, 0.0], [-6.018, -4.012, 0.0], [-10.03, -12.035, 0.0], [-6.018, -12.035, 0.0], [-10.03, -10.03, 1.552], [-2.006, -6.018, 1.552], [-6.018, -10.03, 1.552], [-6.018, -6.018, 1.552], [-6.018, -2.006, 1.552], [-2.006, -2.006, 1.552], [-8.024, -10.03, 3.104], [-8.024, -6.018, 3.104], [-4.012, -10.03, 3.104], [-4.012, -6.018, 3.104], [-4.012, -2.006, 3.104], [-8.024, -2.006, 3.104], [-8.024, -8.024, 4.398], [-8.024, -4.012, 4.398], [-4.012, -8.024, 4.398], [-4.012, -4.012, 4.398], [-8.024, -12.035, 4.398], [0.0, 0.0, 4.398], [-10.021, -8.016, 5.675], [-2.003, -4.011, 5.701], [-6.044, -8.056, 5.724], [-5.997, -4.031, 5.701], [-10.02, -12.043, 5.68], [-6.046, -12.005, 5.724], [-10.104, -10.024, 7.197], [-5.875, -2.012, 7.225], [-9.943, -6.029, 7.24], [-1.975, -1.996, 7.246], [-5.973, -6.04, 7.265], [-6.22, -10.033, 7.354], [-7.916, -1.964, 8.698], [-4.099, -9.998, 8.727], [-3.92, -6.107, 8.802], [-7.968, -6.037, 8.838], [-3.922, -1.988, 8.896], [-8.317, -10.065, 9.035], [-11.847, -11.981, 9.962], [-7.892, -3.94, 10.023], [-3.899, -4.086, 10.063], [-4.113, -8.1, 10.157], [-8.219, -8.02, 10.33], [-4.169, -0.047, 10.434], [-9.571, -10.141, 11.216], [-6.088, -8.315, 11.477], [-1.602, -3.266, 11.63], [-5.811, -1.477, 11.671], [-5.587, -11.867, 11.62], [-5.622, -4.825, 11.627], [-9.509, -6.443, 11.734], [-7.19, -10.204, 12.056], [-3.118, -1.51, 12.146], [-7.249, -6.527, 12.155], [-7.202, -3.244, 12.205], [-3.17, -4.846, 12.199], [-11.284, -11.902, 12.22], [-3.117, -8.594, 12.284], [-4.9, -6.622, 12.912], [-8.866, -8.379, 12.881], [-4.844, -10.108, 12.914], [-8.842, -11.885, 12.915], [-4.847, -3.146, 12.988], [-0.852, -1.567, 13.025], [-8.836, -4.864, 13.071], [-10.434, -10.226, 13.779], [-2.514, -6.709, 13.83], [-6.525, -8.402, 13.846], [-6.5, -11.842, 13.886], [-6.473, -4.929, 13.936], [-2.492, -3.202, 13.955], [-6.514, -1.513, 13.969], [-8.09, -10.12, 14.509], [-4.086, -4.955, 14.583], [-4.111, -8.419, 14.539], [-8.11, -6.68, 14.571], [-4.099, -11.826, 14.596], [-4.073, -1.502, 14.61], [-8.088, -3.216, 14.658], [-5.703, -6.702, 15.341], [-5.714, -10.11, 15.352], [-9.715, -8.416, 15.348], [-9.702, -11.819, 15.396], [-1.704, -4.969, 15.402], [-5.686, -3.229, 15.421], [-1.69, -1.494, 15.423], [-11.355, -10.108, 16.155], [-7.337, -11.811, 16.185], [-7.342, -1.498, 16.229], [-3.327, -3.239, 16.203], [-7.338, -4.973, 16.189], [-3.341, -6.697, 16.174], [-7.343, -8.408, 16.161], [-8.955, -10.098, 16.965], [-4.944, -11.812, 17.0], [-4.937, -1.503, 16.998], [-8.962, -3.245, 17.0], [-4.946, -4.977, 16.985], [-8.963, -6.7, 16.961], [-4.939, -8.402, 16.96], [-10.572, -8.398, 17.738], [-6.56, -10.104, 17.753], [-10.575, -11.817, 17.751], [-2.554, -1.511, 17.761], [-6.569, -3.243, 17.76], [-2.556, -4.972, 17.75], [-6.559, -6.691, 17.738], [-4.173, -10.106, 18.536], [-8.191, -11.822, 18.544], [-8.198, -1.518, 18.562], [-4.181, -3.246, 18.542], [-8.19, -4.966, 18.54], [-4.181, -6.684, 18.541], [-8.186, -8.397, 18.536], [-9.803, -10.111, 19.314], [-5.803, -11.83, 19.336], [-5.799, -1.518, 19.325], [-1.793, -3.243, 19.336], [-5.802, -4.962, 19.332], [-9.804, -6.678, 19.323], [-5.799, -8.396, 19.332], [-7.412, -10.119, 20.132], [-11.432, -11.84, 20.109], [-3.406, -1.524, 20.117], [-7.419, -3.243, 20.129], [-3.402, -4.957, 20.12], [-7.411, -6.673, 20.114], [-3.401, -8.394, 20.11], [-9.026, -8.402, 20.896], [-5.024, -10.119, 20.898], [-9.031, -11.838, 20.906], [-1.021, -1.522, 20.915], [-5.021, -3.24, 20.9], [-9.029, -4.948, 20.905], [-5.031, -6.676, 20.904], [-10.644, -10.124, 21.619], [-6.647, -11.845, 21.688], [-6.633, -1.511, 21.668], [-2.63, -3.223, 21.7], [-6.638, -4.964, 21.699], [-2.613, -6.674, 21.652], [-6.652, -8.404, 21.685]]}}, {"contact_face": "(001)", "contact_strains_percent": [2.8, 2.8], "area_angstrom2": 64.4, "formula": "Al16In16Ni68P36V20", "electron_barrier_eV": 1.22, "hole_barrier_eV": 1.01, "interface_energy_J_per_m2": 0.53, "k_mesh": [4, 4, 1], "largest_force_eV_per_angstrom": 0.117, "relaxation_settled": true, "thickest_mixed_layer_angstrom": 1.4, "contact_atoms": 88, "contact_atoms_over_3.6_angstrom_from_the_semiconductors": 48, "structure_from_the_learned_potential": {"lattice_angstrom": [[8.024, 0.0, 0.0], [0.0, 8.024, 0.0], [-3.558, -0.955, 38.518]], "species": ["Ni", "Ni", "Ni", "Ni", "Ni", "V", "V", "V", "V", "V", "Ni", "Ni", "Ni", "Ni", "P", "P", "P", "P", "Ni", "Ni", "Ni", "Ni", "Ni", "In", "In", "In", "In", "P", "P", "P", "P", "Al", "Al", "Al", "Al", "P", "P", "P", "P", "In", "In", "In", "In", "P", "P", "P", "P", "Al", "Al", "Al", "Al", "P", "P", "P", "P", "In", "In", "In", "In", "P", "P", "P", "P", "Al", "Al", "Al", "Al", "P", "P", "P", "P", "In", "In", "In", "In", "P", "P", "P", "P", "Al", "Al", "Al", "Al", "Ni", "P", "Ni", "Ni", "Ni", "P", "Ni", "Ni", "Ni", "Ni", "P", "Ni", "P", "V", "V", "Ni", "V", "Ni", "Ni", "Ni", "V", "Ni", "V", "Ni", "Ni", "Ni", "Ni", "Ni", "Ni", "Ni", "Ni", "Ni", "Ni", "V", "V", "V", "V", "V", "Ni", "Ni", "Ni", "Ni", "Ni", "Ni", "Ni", "Ni", "Ni", "Ni", "Ni", "Ni", "Ni", "Ni", "Ni", "V", "V", "V", "V", "V", "Ni", "Ni", "Ni", "Ni", "Ni", "Ni", "Ni", "Ni", "Ni", "Ni", "Ni", "Ni", "Ni", "Ni", "Ni"], "cartesian_positions_angstrom": [[1.96, 2.183, -14.432], [0.38, 5.399, -14.146], [3.582, 6.915, -14.061], [5.163, 3.742, -14.076], [6.706, 0.463, -14.036], [5.933, 6.105, -14.045], [2.719, 4.426, -14.026], [1.223, 7.896, -13.992], [4.188, 1.333, -13.926], [7.777, 2.907, -13.872], [5.962, 2.074, -12.366], [1.899, 6.179, -12.348], [7.532, 6.756, -12.285], [4.208, 5.452, -12.244], [7.932, 0.898, -12.26], [0.397, 4.589, -12.152], [4.133, 3.227, -12.198], [3.174, 7.881, -12.08], [6.333, 4.492, -12.06], [2.072, 1.673, -12.178], [5.304, 7.718, -12.116], [2.286, 3.937, -11.417], [8.038, 2.702, -11.065], [6.0, 6.182, -10.074], [5.804, 1.443, -9.933], [2.081, 5.804, -9.736], [2.112, 2.155, -9.628], [7.897, 2.041, -8.403], [7.975, 6.058, -8.364], [4.121, 6.032, -8.268], [4.076, 1.963, -8.139], [-0.006, 0.023, -7.061], [7.981, 4.046, -7.06], [4.054, 4.046, -6.954], [4.019, 7.975, -6.906], [6.054, 0.0, -5.682], [6.043, 4.016, -5.674], [1.975, -0.003, -5.699], [1.986, 4.011, -5.736], [6.018, 6.018, -4.14], [6.018, 2.006, -4.14], [2.006, 6.018, -4.14], [2.006, 2.006, -4.14], [0.0, 6.018, -2.588], [0.0, 2.006, -2.588], [4.012, 6.018, -2.588], [4.012, 2.006, -2.588], [0.0, 0.0, -1.294], [8.024, 4.012, -1.294], [4.012, 8.024, -1.294], [4.012, 4.012, -1.294], [6.018, 0.0, 0.0], [6.018, 4.012, 0.0], [2.006, 0.0, 0.0], [2.006, 4.012, 0.0], [6.018, 6.018, 1.552], [6.018, 2.006, 1.552], [2.006, 6.018, 1.552], [2.006, 2.006, 1.552], [0.0, 6.018, 3.104], [0.0, 2.006, 3.104], [4.012, 6.018, 3.104], [4.012, 2.006, 3.104], [0.0, 0.0, 4.398], [8.024, 4.012, 4.398], [4.012, 8.024, 4.398], [4.012, 4.012, 4.398], [6.015, -0.04, 5.696], [6.011, 4.015, 5.707], [2.01, -0.039, 5.707], [2.012, 4.064, 5.666], [2.016, 2.042, 7.143], [5.99, 1.975, 7.221], [5.998, 6.009, 7.308], [1.997, 5.993, 7.331], [0.029, 2.056, 8.677], [3.955, 1.944, 8.739], [8.001, 5.99, 8.872], [4.033, 5.929, 8.916], [3.672, 8.005, 10.104], [0.096, 0.182, 10.108], [4.276, 3.838, 10.171], [7.725, 3.755, 10.314], [0.34, 5.98, 11.049], [6.101, 1.313, 11.364], [1.868, 7.844, 11.712], [5.877, 3.411, 11.89], [4.481, 5.78, 11.98], [2.278, 5.769, 12.184], [0.164, 1.87, 12.24], [4.424, 0.292, 12.334], [3.294, 3.706, 12.346], [7.137, 7.652, 12.336], [2.53, 1.686, 12.417], [0.882, 4.119, 12.452], [6.642, 5.42, 12.432], [6.354, 1.284, 13.953], [0.222, 6.081, 13.994], [7.182, 3.614, 14.028], [3.119, 7.47, 14.064], [5.59, 6.802, 14.009], [0.818, 0.386, 14.045], [4.012, 2.021, 14.06], [4.867, 4.413, 14.111], [2.434, 5.094, 14.238], [1.557, 2.77, 14.275], [4.047, 6.004, 15.808], [0.752, 4.409, 15.847], [5.624, 2.79, 15.788], [2.416, 1.127, 15.822], [7.214, 7.62, 15.738], [1.604, 6.799, 15.853], [6.45, 5.228, 15.79], [3.266, 3.558, 15.849], [-0.061, 1.968, 15.796], [4.813, 0.378, 15.743], [4.031, 1.954, 17.545], [0.773, 0.38, 17.54], [5.638, 6.822, 17.527], [2.416, 5.176, 17.538], [7.206, 3.591, 17.554], [3.233, 7.592, 17.546], [-0.011, 6.02, 17.552], [4.844, 4.4, 17.543], [1.594, 2.772, 17.515], [6.404, 1.173, 17.541], [4.816, 0.376, 19.29], [1.611, 6.788, 19.261], [6.42, 5.201, 19.274], [3.212, 3.586, 19.253], [-0.002, 1.979, 19.277], [2.404, 1.176, 19.25], [7.219, 7.608, 19.294], [4.012, 5.993, 19.268], [0.814, 4.381, 19.261], [5.615, 2.782, 19.287], [4.801, 4.424, 21.001], [1.642, 2.775, 21.001], [6.414, 1.182, 21.04], [3.179, 7.598, 21.006], [0.015, 5.97, 20.987], [3.983, 1.982, 21.001], [0.832, 0.372, 21.0], [5.609, 6.794, 21.011], [2.412, 5.182, 21.025], [7.23, 3.599, 20.995], [5.575, 2.852, 22.665], [2.414, 1.165, 22.807], [7.26, 7.546, 22.685], [4.009, 6.015, 22.752], [0.791, 4.372, 22.747], [3.217, 3.563, 22.776], [0.076, 2.001, 22.672], [4.742, 0.361, 22.702], [1.587, 6.794, 22.762], [6.444, 5.206, 22.739]]}, "structure_relaxed_in_r2scan": {"lattice_angstrom": [[8.024, 0.0, 0.0], [0.0, 8.024, 0.0], [-3.545, -0.981, 38.54]], "species": ["Ni", "Ni", "Ni", "Ni", "Ni", "V", "V", "V", "V", "V", "Ni", "Ni", "Ni", "Ni", "P", "P", "P", "P", "Ni", "Ni", "Ni", "Ni", "Ni", "In", "In", "In", "In", "P", "P", "P", "P", "Al", "Al", "Al", "Al", "P", "P", "P", "P", "In", "In", "In", "In", "P", "P", "P", "P", "Al", "Al", "Al", "Al", "P", "P", "P", "P", "In", "In", "In", "In", "P", "P", "P", "P", "Al", "Al", "Al", "Al", "P", "P", "P", "P", "In", "In", "In", "In", "P", "P", "P", "P", "Al", "Al", "Al", "Al", "Ni", "P", "Ni", "Ni", "Ni", "P", "Ni", "Ni", "Ni", "Ni", "P", "Ni", "P", "V", "V", "Ni", "V", "Ni", "Ni", "Ni", "V", "Ni", "V", "Ni", "Ni", "Ni", "Ni", "Ni", "Ni", "Ni", "Ni", "Ni", "Ni", "V", "V", "V", "V", "V", "Ni", "Ni", "Ni", "Ni", "Ni", "Ni", "Ni", "Ni", "Ni", "Ni", "Ni", "Ni", "Ni", "Ni", "Ni", "V", "V", "V", "V", "V", "Ni", "Ni", "Ni", "Ni", "Ni", "Ni", "Ni", "Ni", "Ni", "Ni", "Ni", "Ni", "Ni", "Ni", "Ni"], "cartesian_positions_angstrom": [[1.946, 2.239, -14.358], [0.346, 5.398, -14.125], [3.585, 6.939, -14.061], [5.158, 3.788, -14.092], [6.699, 0.488, -14.045], [5.928, 6.154, -14.088], [2.732, 4.497, -14.07], [1.189, 7.88, -14.026], [4.187, 1.343, -13.924], [7.708, 2.918, -13.908], [5.952, 2.101, -12.346], [1.898, 6.179, -12.336], [7.519, 6.769, -12.298], [4.23, 5.497, -12.235], [7.904, 0.904, -12.267], [0.422, 4.589, -12.138], [4.161, 3.278, -12.223], [3.195, 7.865, -12.079], [6.357, 4.517, -12.096], [2.031, 1.614, -12.158], [5.327, 7.751, -12.103], [2.307, 3.895, -11.439], [8.051, 2.714, -11.078], [5.992, 6.163, -10.08], [5.846, 1.445, -9.93], [2.081, 5.819, -9.767], [2.109, 2.131, -9.615], [7.904, 2.003, -8.378], [7.973, 6.04, -8.383], [4.116, 6.019, -8.288], [4.093, 1.956, -8.16], [-0.005, -0.003, -7.049], [7.982, 4.029, -7.059], [4.045, 4.033, -6.966], [4.017, 7.969, -6.914], [6.049, -0.007, -5.678], [6.035, 4.017, -5.678], [1.977, -0.005, -5.696], [1.985, 4.011, -5.732], [6.018, 6.018, -4.14], [6.018, 2.006, -4.14], [2.006, 6.018, -4.14], [2.006, 2.006, -4.14], [0.0, 6.018, -2.588], [0.0, 2.006, -2.588], [4.012, 6.018, -2.588], [4.012, 2.006, -2.588], [0.0, 0.0, -1.294], [8.024, 4.012, -1.294], [4.012, 8.024, -1.294], [4.012, 4.012, -1.294], [6.018, 0.0, 0.0], [6.018, 4.012, 0.0], [2.006, 0.0, 0.0], [2.006, 4.012, 0.0], [6.018, 6.018, 1.552], [6.018, 2.006, 1.552], [2.006, 6.018, 1.552], [2.006, 2.006, 1.552], [0.0, 6.018, 3.104], [0.0, 2.006, 3.104], [4.012, 6.018, 3.104], [4.012, 2.006, 3.104], [0.0, 0.0, 4.398], [8.024, 4.012, 4.398], [4.012, 8.024, 4.398], [4.012, 4.012, 4.398], [6.015, -0.03, 5.699], [6.008, 4.013, 5.706], [2.008, -0.034, 5.714], [2.009, 4.075, 5.67], [2.009, 2.052, 7.142], [5.984, 1.981, 7.229], [5.968, 6.009, 7.29], [1.985, 6.0, 7.341], [0.028, 2.07, 8.696], [3.944, 1.957, 8.752], [7.96, 5.999, 8.85], [4.023, 5.938, 8.924], [3.685, 8.015, 10.106], [0.077, 0.173, 10.098], [4.244, 3.845, 10.185], [7.704, 3.793, 10.298], [0.35, 5.983, 11.027], [6.113, 1.265, 11.323], [1.859, 7.843, 11.716], [5.866, 3.349, 11.92], [4.521, 5.69, 12.019], [2.285, 5.757, 12.137], [0.143, 1.87, 12.271], [4.436, 0.276, 12.344], [3.259, 3.668, 12.36], [7.138, 7.619, 12.385], [2.52, 1.646, 12.471], [0.872, 4.122, 12.438], [6.69, 5.37, 12.418], [6.364, 1.274, 13.96], [0.224, 6.069, 14.01], [7.19, 3.611, 14.037], [3.128, 7.468, 14.085], [5.58, 6.794, 14.02], [0.829, 0.387, 14.053], [4.044, 2.052, 14.061], [4.874, 4.411, 14.121], [2.449, 5.107, 14.202], [1.555, 2.783, 14.306], [4.052, 6.006, 15.817], [0.766, 4.421, 15.856], [5.625, 2.798, 15.808], [2.428, 1.13, 15.832], [7.223, 7.622, 15.755], [1.603, 6.804, 15.869], [6.463, 5.233, 15.791], [3.26, 3.576, 15.854], [-0.062, 1.97, 15.804], [4.82, 0.383, 15.756], [4.028, 1.965, 17.55], [0.791, 0.387, 17.545], [5.645, 6.819, 17.53], [2.425, 5.189, 17.56], [7.213, 3.597, 17.557], [3.242, 7.595, 17.552], [-0.011, 6.022, 17.562], [4.85, 4.409, 17.545], [1.598, 2.778, 17.515], [6.405, 1.174, 17.547], [4.82, 0.38, 19.292], [1.615, 6.794, 19.272], [6.426, 5.204, 19.28], [3.218, 3.592, 19.26], [0.003, 1.985, 19.275], [2.409, 1.181, 19.256], [7.222, 7.613, 19.289], [4.019, 6.0, 19.277], [0.817, 4.388, 19.267], [5.619, 2.787, 19.284], [4.817, 4.417, 21.0], [1.638, 2.774, 21.001], [6.424, 1.186, 21.027], [3.188, 7.607, 21.013], [0.009, 5.987, 20.997], [3.985, 1.986, 21.004], [0.834, 0.377, 21.007], [5.615, 6.792, 21.013], [2.416, 5.187, 21.031], [7.235, 3.604, 21.0], [5.59, 2.836, 22.664], [2.42, 1.171, 22.802], [7.242, 7.581, 22.696], [4.015, 6.011, 22.753], [0.801, 4.379, 22.744], [3.223, 3.564, 22.773], [0.055, 1.991, 22.678], [4.778, 0.375, 22.697], [1.588, 6.804, 22.765], [6.438, 5.211, 22.744]]}}], "notes_on_the_results": {"notes": ["in cells 1 and 2 the two interfaces together are rich in the semiconductor's anions, as the search could choose among a face's endings and add atoms; a real contact with fewer to draw on could have another barrier", "the search could add or remove atoms at the chemical potentials given, as if from a reservoir, and the interface energy includes what that gained; had the two crystals been their only source, with pure elements left over or the alloy's proportions shifted, the same cells would give 0.87 J/m², or less if those elements reacted in turn", "along (001) this ordered alloy is a stack of pure planes, and the search tried only three of each face's four endings, so which parent compound's layer meets the contact, and a surplus of up to a plane, may come from that limit or from only a slight preference"]}, "run_times": ["structure search with the learned potential PET-MAD, 2 runs (156 to 230 atoms): 768 to 952 s each on 16 vCPUs (AMD EPYC, Intel Xeon).", "r²SCAN relaxation in our DFT code, 2 runs (156 to 230 atoms): 166 to 547 s each on 16 vCPUs (AMD EPYC, Intel Xeon).", "r²SCAN single point in our DFT code (230 atoms): 1,125 s on 60 vCPUs (Intel Xeon).", "r²SCAN single point in our DFT code (156 atoms): 275 s on 16 vCPUs (AMD EPYC)."]}